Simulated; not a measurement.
{"formula": "Mg3Pt12Bi", "space_group": "P4/mmm", "property": "Bader charges", "method": {"name": "r²SCAN, with Bader's analysis of the density", "program": "our DFT code", "known_error": "In our tests on over 100 crystals, our DFT code's and VASP's mean charges of an element differed by 0.01 e in the median, and by about 0.3 e at most, in perchlorates, where our DFT code's match a calculation with all the electrons."}, "notes": ["Sites are numbered by element in the order of the structure's list, and are given only where an element's atoms differ by 0.05 e or more.", "A Bader charge is not an oxidation state: in a salt it's usually smaller, and in an alloy it also counts how the atoms share the space.", "Our own script averages the atoms' charges, and gives any maximum of the density on a bond between two like atoms of a non-metal or metalloid to those atoms.", "Electrons between the atoms, as in an electride, count as an atom's unless the density has a maximum there.", "The values leave out spin–orbit coupling."], "structure": {"cell": {"a": 3.963, "c": 16.047}, "sites": [["Mg", "1a", 0, 0, 0], ["Mg", "2g", 0, 0, 0.2408], ["Pt", "1c", 0.5, 0.5, 0], ["Pt", "1d", 0.5, 0.5, 0.5], ["Pt", "2h", 0.5, 0.5, 0.2427], ["Pt", "4i", 0, 0.5, 0.121], ["Pt", "4i", 0, 0.5, 0.3627], ["Bi", "1b", 0, 0, 0.5]], "relaxed_in": "r²SCAN", "starting_structure": "a calculated one from the Alexandria database"}, "values": {"mean_charges_e": {"Mg": 1.66, "Pt": -0.5, "Bi": 1.06}, "charges_of_unlike_sites_e": {"Pt1": -0.53, "Pt2": -0.45, "Pt3": -0.5, "Pt4": -0.56, "Pt5": -0.45}, "mean_basin_volumes_Å3": {"Mg": 4.9, "Pt": 18.4, "Bi": 16.4}}, "ground_state": {"method": "r²SCAN", "program": "our DFT code", "energy_above_hull_meV_per_atom": 24, "magnetic_order": "none"}, "run_times": {"this_property": ["Our DFT code, r²SCAN single point with Bader charges (16 atoms, 864 k-points): 20 s on 16 vCPUs (AMD EPYC)."]}}